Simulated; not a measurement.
{"formula": "Mg3CdO4", "space_group": "Pmn2_1", "property": "piezoelectric response", "method": {"name": "r²SCAN, from the Berry phases and stresses of strained cells, the Born charges and the vibrations at Γ, at 0 K", "program": "dft", "known_error": "In our tests of r²SCAN on three crystals like wurtzite, d₃₃ was 2 to 20% from the measured one, and a soft crystal's coefficients, or those whose electrons' and atoms' parts largely cancel, can be much further off."}, "notes": ["The coefficients are the independent ones of one domain, in Voigt's notation, with x along a and y in the plane of a and b. e is for a held strain, and d for a free crystal.", "The remaining notes are on the crystal's structure and ground state.", "The gap in r²SCAN is typically 20 to 30% too narrow, by our tests."], "caution": "The crystal's structure or ground state is in some doubt; see the notes after the results.", "values": {"largest_longitudinal_e_C_per_m2": 1.52, "largest_longitudinal_d_pC_per_N": 20.2, "largest_shear_d_pC_per_N": 24.7, "size_of_hydrostatic_d_pC_per_N": 2.1, "largest_longitudinal_g_mV_m_per_N": 185, "largest_thickness_coupling_k2_percent": 17.9, "largest_shear_thickness_coupling_k2_percent": 26.1, "largest_clamped_film_e31f_C_per_m2": 1.55, "largest_harvesting_figure_GPa": 29.6, "e_C_per_m2": {"e15": 0.42, "e24": 0.43, "e31": 0.65, "e32": 0.67, "e33": -1.52}, "d_pC_per_N": {"d15": 9.3, "d24": 9.7, "d31": 9.0, "d32": 9.1, "d33": -20.2}, "elastic_constants_GPa": {"C11": 181, "C12": 99.9, "C13": 93.5, "C22": 179, "C23": 92.4, "C33": 158, "C44": 44.7, "C55": 45.6, "C66": 39.8}}, "structure": {"cell": {"a": 6.705, "b": 5.798, "c": 5.269}, "sites": [["Mg", "2a", 0, 0.1748, 0], ["Mg", "4b", 0.2488, 0.6642, 0.0006], ["Cd", "2a", 0, 0.8355, 0.5057], ["O", "2a", 0, 0.1978, 0.6256], ["O", "2a", 0, 0.8402, 0.0797], ["O", "4b", 0.2311, 0.3457, 0.127]], "relaxed_in": "r²SCAN", "starting_structure": "a calculated one from the Alexandria database"}, "ground_state": {"method": "r²SCAN", "program": "dft", "energy_above_hull_meV_per_atom": 106, "magnetic_order": "none"}, "notes_on_the_results": {"notes": ["The longitudinal e is largest in size along c, at −1.52 C/m². Of that, +0.26 comes from the electrons with the atoms held, and −1.78 from the atoms' shifts.", "A plate's most nearly longitudinal thickness vibration has a coupling k² of up to 17.9%, with the plate's normal along c. Along it, the static permittivity with the cell held is 7.5, and the stiffness against stretching is 158 GPa. A shear thickness vibration's k² is up to 26.1%, with the normal along (x, y, z) = (0.00, 0.57, 0.82). Its motion is along (x, y, z) = (0.00, 0.82, −0.58), with an e of 0.93 C/m² in size and a stiffness at zero field of 38.8 GPa. The static permittivity along that normal is 7.1.", "In a film that its substrate holds in the plane, the transverse coefficient e₃₁,f, which is the charge on its faces for a stretch in the plane, is up to 1.55 C/m² in size, with the film's normal along c. With that normal, e₃₁,f is +1.55 C/m² for a stretch along (x, y, z) = (0.00, 1.00, 0.00), against +1.54 for one across that. Of the +1.55, −0.30 comes from the electrons with the atoms held, and +1.85 from the atoms' shifts. The harvesting figure e₃₁,f²/ε is up to 29.6 GPa, with the normal along c, where the film's relative permittivity is 9.2.", "In size, the largest longitudinal d is 20.2 pC/N, along c. The largest voltage coefficient g of a plate with electrodes on its faces, which is d over the free crystal's permittivity, both along its normal, is 185 mV m/N, along c. The largest shear coefficient of any cut is 24.7 pC/N in size, with the field along (x, y, z) = (0.00, 0.54, 0.84), and the shear in a plane that contains the field. The hydrostatic coefficient, which is the polarisation that an equal pressure on all sides gives, is 2.1 pC/N in size. For a field along the polar axis, in whichever sense gives the larger result, the least of the three principal strain coefficients is −9.1 pC/N.", "The remaining notes are on the crystal's structure and ground state.", "Another structure of this formula, one built by analogy with a form of Ca₃CdO₄, in space group Cmmm, lies 29 meV per atom below the crystal."]}, "run_times": {"this_property": ["r²SCAN DFPT Γ-point phonons, permittivity and Born charges with their ground state (16 atoms, 72 k-points, further k-points of its own for the field's response): 63 s on 16 vCPUs (AMD EPYC).", "r²SCAN single point with Berry-phase polarisation, 7 runs (16 atoms, 100 k-points): 43 to 53 s each on 4 vCPUs (AMD EPYC), summing to 5.5 min.", "Together these used 39 vCPU-minutes."]}}